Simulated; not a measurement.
{"formula": "RbCoIrS3", "space_group": "P2_1/m", "property": "effective masses", "method": {"name": "r²SCAN without spin–orbit coupling or phonons, as the bare bands' conductivity masses, averaged over each edge's carriers at 300 K", "program": "The DFT code and BoltzTraP2 26.3.1"}, "notes": ["A carrier's mass is the harmonic mean over directions.", "The distance to the next band is the least at one k-point, among the states within 0.1 eV of the edge.", "The masses are averaged over magnetic domains.", "Spin–orbit coupling on its heavy atoms can change the masses markedly.", "The moments are held in their order, which a real crystal may have lost at 300 K. Another order, even of nearly the same energy, can halve or double a heavy mass.", "Values are capped at 50 mₑ. A heavier mass is only rough, and the interpolation's noise can make it far too light.", "The remaining notes are on the crystal's structure and ground state.", "r²SCAN's large moments can open a gap in a chalcogenide or pnictide of Fe, Co or Ni that is really a metal, as FeSe is, though a real gap may also be over twice as wide.", "r²SCAN can choose the wrong magnetic order, or give one to a crystal that really has none."], "caution": "Some of these results are doubtful; see the notes after them.", "values": {"electron_mass_mₑ": 11, "electron_masses_by_direction_mₑ": {"at 3° from [101]": 5.0, "along b": 18, "at 5° from [10−1]": "over 50"}, "electron_density_of_states_mass_mₑ": 9.3, "effective_density_of_conduction_states_at_300_K_per_cm3": 7.1e+20, "distance_to_the_next_conduction_band_of_its_spin_eV": 0.18, "hole_mass_mₑ": 4.3, "hole_masses_by_direction_mₑ": {"at 4° from [101]": 2.6, "along b": 4.9, "at 12° from [10−1]": 9.7}, "hole_density_of_states_mass_mₑ": 5.6, "effective_density_of_valence_states_at_300_K_per_cm3": 3.3e+20, "distance_to_the_next_valence_band_of_its_spin_eV": 0.09}, "structure": {"cell": {"a": 8.271, "b": 3.659, "c": 9.37, "beta": 115.45}, "sites": [["Rb", "2e", 0.2399, 0.25, 0.2581], ["Co", "2e", 0.0854, 0.25, 0.6017], ["Ir", "2e", 0.6739, 0.25, 0.1537], ["S", "2e", 0.1341, 0.25, 0.8553], ["S", "2e", 0.523, 0.25, 0.8743], ["S", "2e", 0.7761, 0.25, 0.4417]], "relaxed_in": "r²SCAN", "starting_structure": "a calculated one from the Alexandria database"}, "ground_state": {"method": "r²SCAN", "program": "dft", "energy_above_hull_meV_per_atom": 20, "magnetic_order": "antiferromagnetic"}, "notes_on_the_results": {"notes": ["Electrons: 5.04 mₑ at 3° from [101], 18.1 along b and 55 at 5° from [10−1], with a harmonic mean of 11.0. Their density-of-states mass, with all bands and valleys, is 9.26 mₑ. At the edge's own wavevector, the next band of its spin lies 0.34 eV higher. Among the states within 0.1 eV of the edge, that vertical distance falls to about 0.18 eV.", "The gap of these bands, 0.68 eV, is well under HSE06's, 2.15, but HSE06 can overstate the gaps of such compounds, so either may be the nearer.", "The magnetic cell is twice as large as the crystal's primitive cell. That folds the bands, so the next band can be the same one, brought from another wavevector.", "The remaining notes are on the crystal's structure and ground state.", "In its magnetic order, a distortion strains the crystal by up to 0.9% and shifts atoms by up to 0.07 Å, which is averaged out in the structure that is given."], "on_the_method": {"known_error": "We have no test on magnets or on bands as narrow as its electrons' and holes', whose masses depend strongly on the functional, and whose real carriers often hop as small polarons."}}, "run_times": {"this_property": ["r²SCAN single point with band energies, 6 runs (24 atoms, 96 k-points, spin-polarised): from 41 s (bands at 61 k-points) to 5.4 min (bands at 283 k-points) on 16 vCPUs, summing to 14 min.", "BoltzTraP2, band interpolation and Boltzmann transport (24 atoms, 18 bands, 392 irreducible k-points): 7 s on 4 vCPUs (AMD EPYC).", "Together these used 3.8 vCPU-hours."]}}